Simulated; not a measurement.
{"formula": "HgIn4Te3", "space_group": "P2/c", "property": "Bader charges", "method": {"name": "r²SCAN+rVV10, with Bader's analysis of the density", "program": "our DFT code", "known_error": "In our tests on over 100 crystals, our DFT code's and VASP's mean charges of an element differed by 0.01 e in the median, and by about 0.3 e at most, in perchlorates, where our DFT code's match a calculation with all the electrons."}, "notes": ["Sites are numbered by element in the order of the structure's list, and are given only where an element's atoms differ by 0.05 e or more.", "A Bader charge is not an oxidation state: in a salt it's usually smaller, and in an alloy it also counts how the atoms share the space.", "Our own script averages the atoms' charges, and gives any maximum of the density on a bond between two like atoms of a non-metal or metalloid to those atoms.", "Electrons between the atoms, as in an electride, count as an atom's unless the density has a maximum there.", "The values leave out spin–orbit coupling."], "structure": {"cell": {"a": 7.596, "b": 8.728, "c": 7.469, "beta": 109.14}, "sites": [["Hg", "2e", 0, 0.1294, 0.25], ["In", "4g", 0.2427, 0.1171, 0.9996], ["In", "4g", 0.2439, 0.3726, 0.4943], ["Te", "2e", 0, 0.6278, 0.25], ["Te", "2f", 0.5, 0.374, 0.25], ["Te", "2f", 0.5, 0.8676, 0.25]], "relaxed_in": "r²SCAN+rVV10", "starting_structure": "a calculated one from the Alexandria database"}, "values": {"mean_charges_e": {"Hg": -0.39, "In": 0.62, "Te": -0.7}, "charges_of_unlike_sites_e": {"In1": 0.59, "In2": 0.65}, "mean_basin_volumes_Å3": {"Hg": 30.1, "In": 23.5, "Te": 36.6}}, "ground_state": {"method": "r²SCAN+rVV10", "program": "our DFT code", "energy_above_hull_meV_per_atom": 42, "magnetic_order": "none"}, "run_times": {"this_property": ["Our DFT code, r²SCAN+rVV10 single point with Bader charges (16 atoms, 192 k-points): 24 s on 16 vCPUs (AMD EPYC)."]}}